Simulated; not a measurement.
{"formula": "Ni14AlP", "space_group": "P4/mmm", "property": "band gap", "method": {"name": "HSE06, without phonons or spin–orbit coupling", "program": "dft", "known_error": "In our tests HSE06 closed several narrow gaps, of up to 0.3 eV, and an optical one of 0.75 eV. A zero can also be false where the real crystal has a lower symmetry."}, "notes": ["The run keeps the crystal's symmetry, so it could miss a gap that needs orbitals or charges to order.", "The remaining notes are on the crystal's structure and ground state.", "r²SCAN can give a metal moments that are too large, or that the real one lacks, and can choose the wrong order."], "values": {"band_gap_eV": 0.0}, "structure": {"cell": {"a": 4.952, "c": 6.912}, "sites": [["Ni", "1a", 0, 0, 0], ["Ni", "1c", 0.5, 0.5, 0], ["Ni", "2e", 0, 0.5, 0.5], ["Ni", "2f", 0, 0.5, 0], ["Ni", "8r", 0.2532, 0.2532, 0.2503], ["Al", "1b", 0, 0, 0.5], ["P", "1d", 0.5, 0.5, 0.5]], "relaxed_in": "r²SCAN", "starting_structure": "a calculated one from the Alexandria database"}, "ground_state": {"method": "r²SCAN", "program": "dft", "energy_above_hull_meV_per_atom": 93, "band_gap_eV": 0.0, "magnetic_order": "ferromagnetic"}, "notes_on_the_results": {"notes": ["Neither spin has a gap at the Fermi level in HSE06."]}, "run_times": {"this_property": ["HSE06 single point with band energies (16 atoms, 108 k-points, bands at 11 k-points, spin-polarised): 6.4 min on 16 vCPUs (Intel Xeon).", "HSE06 single point (16 atoms, 108 k-points, spin-polarised): 2.1 min on 16 vCPUs (Intel Xeon).", "Together these used 2.3 vCPU-hours."]}}